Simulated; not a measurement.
{"material": "amorphous Hf₆₆Sc₂₂Si₁₂ oxynitride with 22% N", "family": "amorphous high-κ oxides", "design": {"base": "Hf", "second": "Si", "second_percent": 12, "third": "Sc", "third_percent": 22, "fourth": null, "fourth_percent": 0, "nitrogen": 22}, "nominal_atomic_percent": {"Hf": 24.42, "N": 13.86, "O": 49.14, "Sc": 8.14, "Si": 4.44}, "method": "The learned potential PET-MAD-S 1.6 cooled 6 melts of about 100 atoms (starting temperature 4300 to 4500 K) at 94 to 99 K/ps, with its pressure corrected to DFT's, to 45% of their starting temperature, and then to 300 K in a few ps. r²SCAN+rVV10 then relaxed each glass's atoms and volume at 0 K. Springs kept the hot anions from pairing. So fast a quench leaves more disorder than a real glass has, and the composition may really crystallise or unmix. VASP then calculated the cells in r²SCAN+rVV10 at one k-point, without spin. A cell counts as relaxed if no force is over 0.15 eV/Å. A learned potential proposes how the ions follow a strain or a field, and directions in which it slides are pinned. That can leave one cell's modulus a fifth too high. The moduli are Voigt's averages, an upper bound. Neighbours are counted within 1.32 times the cation's usual distance to its three nearest anions, and their means are over the cations. The mean bond length averages each kind of bond's median. The formation energy is from the elements' crystals and molecules, whose runs had their own cutoff and k-meshes, with no correction. The electrons' responses are plain r²SCAN's. The spectrum is of independent electrons on a finer mesh, with the empty bands raised by HSE06's shift. Tauc's line is fitted where α is 30,000 to 200,000 per cm, and no gap is given where it ends well below the cells' lowest transitions. The index is at 633 nm, from ε∞ in a finite field, with that spectrum's dispersion.", "check_against_measurements": {"summary": "Against measurements on dense films and bulk glasses of oxides and oxynitrides, this method's mean error, and its root-mean-square error in a change, were: density 1% low and 5% (45 cases); Young's modulus 18% low and 21% (29 cases); index 1% high and 3% (34 cases); dielectric constant κ 3% low and 37% (76 cases); Tauc gap 13% low and 23% (31 cases, and 1 with no value). Over amorphous materials of all sorts, they were 1% high and 2% for 50 bond lengths, and 1% high and 13% for 53 coordination numbers. No formation energy or thermal conductivity was compared.", "properties": {"density": {"bar": "met", "least_change_taken_as_resolved": "12%"}, "Young's modulus": {"bar": "missed, with an error in a change of 21% (23% among films), against a bar of 11% and 64% for predicting no change", "least_change_taken_as_resolved": "26%"}, "refractive index": {"bar": "missed, with an error in a change of 4.1% among films, against a bar of 3.5% and 19% for predicting no change", "least_change_taken_as_resolved": "7%"}, "dielectric constant κ": {"bar": "missed, with an error in a change of 37% (45% among films), against a bar of 15% and 90% for predicting no change", "least_change_taken_as_resolved": "57%"}, "Tauc gap": {"bar": "missed, with an error in a change of 23%, against a bar of 9% and 39% for predicting no change", "least_change_taken_as_resolved": "26%"}, "mean bond length": {"bar": "missed, with an error in a change of 2.7% among films, against a bar of 2% and 22% for predicting no change", "least_change_taken_as_resolved": "4%"}, "mean coordination number": {"bar": "missed, with an error in a change of 13% (15% among films), against a bar of 10% and 69% for predicting no change", "least_change_taken_as_resolved": "17%"}}}, "density_g_per_cm3": {"mean": 7.758, "standard_error": 0.051, "cells": 6}, "youngs_modulus_gpa": {"mean": 149.119, "standard_error": 4.444, "cells": 6}, "refractive_index": {"mean": 2.189, "standard_error": 0.008, "cells": 4}, "static_dielectric_constant": {"mean": 19.544, "standard_error": 0.901, "cells": 4}, "tauc_gap_ev": {"mean": 4.075, "standard_error": 0.052, "cells": 4}, "mean_coordination": {"mean": 5.748, "standard_error": 0.036, "cells": 6}, "mean_bond_length_angstrom": {"mean": 2.078, "standard_error": 0.002, "cells": 6}, "formation_energy_ev_per_atom": {"mean": -3.181, "standard_error": 0.012, "cells": 6}, "reuss_lower_bound_on_youngs_modulus_gpa": 134.046, "neighbours": {"Hf": {"N": {"number": 1.445, "median_distance_angstrom": 2.124}, "O": {"number": 4.582, "median_distance_angstrom": 2.107}}, "N": {"Hf": {"number": 2.542, "median_distance_angstrom": 2.124}, "Sc": {"number": 0.699, "median_distance_angstrom": 2.169}, "Si": {"number": 0.554, "median_distance_angstrom": 1.715}}, "O": {"Hf": {"number": 2.268, "median_distance_angstrom": 2.107}, "Sc": {"number": 0.776, "median_distance_angstrom": 2.121}, "Si": {"number": 0.214, "median_distance_angstrom": 1.653}}, "Sc": {"N": {"number": 1.184, "median_distance_angstrom": 2.169}, "O": {"number": 4.673, "median_distance_angstrom": 2.121}}, "Si": {"N": {"number": 1.704, "median_distance_angstrom": 1.715}, "O": {"number": 2.333, "median_distance_angstrom": 1.653}}}, "spectrum": {"note": "Near and below the gap it includes the defect states that so fast a quench leaves.", "photon_energy_ev": [3.1, 3.6, 4.1, 4.6, 5.1, 5.6, 6.1, 6.6, 7.1], "epsilon_2": [0.0, 0.0, 0.021, 0.362, 1.124, 2.217, 3.079, 4.187, 4.818]}, "notes_on_the_results": {"remarks": ["HSE06's highest filled and lowest empty levels at Γ, which may be a defect's, lie 4.12, 4.16, 3.94, 4.35 eV apart in the cells. It puts the six levels on each side of the gap 0.95 eV further apart, on average, than r²SCAN does.", "Tauc's line is fitted to the cells' mean r²SCAN spectrum of independent electrons, raised by that much, where α is 30,000 to 200,000 cm⁻¹. α first reaches 10,000 cm⁻¹ at 4.35 eV and 100,000 cm⁻¹ at 5.05 eV.", "The cells' own indices are 2.176, 2.191, 2.211, 2.177, and those cells' mean density is 7.792 g/cm³."]}, "run_times": ["melt and quench on the learned potential PET-MAD-S 1.6 (with VASP's single points, to correct its pressure), 6 runs (100 atoms): 5,963 to 9,784 s each on 4 vCPUs (AMD EPYC).", "r²SCAN+rVV10 relaxation in VASP, 6 runs (100 atoms): 321 to 1,356 s each on 16 vCPUs (AMD EPYC, Intel Xeon).", "r²SCAN response to a field in VASP, 4 runs (100 atoms): 1,177 to 2,748 s each on 16 vCPUs (AMD EPYC, Intel Xeon).", "r²SCAN+rVV10 force constants in VASP, 4 runs (100 atoms): 769 to 1,359 s each on 16 vCPUs (AMD EPYC).", "r²SCAN+rVV10 elastic constants in VASP, 6 runs (100 atoms): 813 to 1,698 s each on 16 vCPUs (AMD EPYC, Intel Xeon).", "HSE06 levels in VASP, 4 runs (100 atoms): 149 to 350 s each on 16 vCPUs (AMD EPYC, Intel Xeon).", "r²SCAN optical spectrum in VASP, 4 runs (100 atoms): 512 to 1,264 s each on 16 vCPUs (AMD EPYC)."]}